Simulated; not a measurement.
{"formula": "SrBi2Nb2O9", "space_group": "Cmc2_1", "property": "a calculation that gave no result", "of": "the optical frequencies, with the atoms that move in each", "method": {"name": "lattice dynamics at Γ, starting from the crystal as relaxed in optB88-vdW", "program": "VASP 6.6.1", "in_general": "The harmonic frequencies at the zone centre of the primitive cell are calculated in the ground state's own method and magnetic order, for a metal or an insulator. They leave out the longitudinal shift, anharmonicity and the rest of the zone, so they can't show that a crystal is stable. Against 15 or more crystals' measurements, r²SCAN's and HSE06's highest frequency was typically 2 or 3% off, more if soft. Our DFT code gives the force constants, or VASP the forces on displaced atoms, from which our own scripts take them. The scripts impose the crystal's symmetry and the acoustic sum rule, and find the modes."}, "notes": ["Its times may leave out other runs that it had begun."], "structure": {"cell": {"a": 25.016, "b": 5.584, "c": 5.592}, "sites": [["Sr", "4a", 0, 0.2484, 0], ["Bi", "8b", 0.1995, 0.2216, 0.0595], ["Nb", "8b", 0.084, 0.2511, 0.4924], ["O", "4a", 0, 0.3005, 0.4617], ["O", "8b", 0.0676, 0.0232, 0.7402], ["O", "8b", 0.0861, 0.4679, 0.1894], ["O", "8b", 0.1574, 0.1816, 0.4632], ["O", "8b", 0.2485, 0.4878, 0.2781]], "relaxed_in": "optB88-vdW", "starting_structure": "a calculated one from the Materials Project"}, "notes_on_the_results": {"notes": ["VASP's energy converged, but its forces still moved by over 0.0005 eV/Å between restarts, which our script counted as an unconverged SCF. That test of ours is probably too strict here."]}, "run_times": {"this_calculation": ["VASP, optB88-vdW forces in one displaced cell for Γ phonons, 14 runs (28 atoms, 48 k-points): 12 to 23 min each on 16 vCPUs, summing to 3.9 h.", "VASP, optB88-vdW forces in one displaced cell for Γ phonons, with its SCF unconverged (28 atoms, 48 k-points): 21 min on 16 vCPUs (AMD EPYC).", "Together these used 68 vCPU-hours."]}}